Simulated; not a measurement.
{"formula": "NaSi2P3", "space_group": "C2", "property": "relaxed structure and formation energy", "method": {"name": "r²SCAN", "program": "dft", "known_error": "On compounds other than oxides and halides in our tests, it missed measured formation enthalpies by 0.06 eV per atom and volumes by 1.6% on average. Its competing phases and elements may have used any of our builds. Put on one zero, their energies agreed within 0.13 meV per atom in nine of ten, but about one magnetic run in fifty ended in another state."}, "notes": ["A learned potential took the relaxation's first steps, and DFT finished it. No distortion of lower symmetry was looked for, except any that an order of spins or orbitals brings, so the crystal may be unstable against one.", "The hull is built from a list of measured and predicted phases of these elements, in the same method. Most of those were relaxed by a learned potential and then loosely by DFT, which in a few left the potential's cell as it was.", "A label such as Na1 counts that element's sites, in the structure's order.", "The formation energy is relative to bcc Na, diamond Si and black P (measured enthalpies usually start from red P or else from white P, which lies higher).", "Our list of phases has no other structure of this formula, so none was compared."], "structure": {"cell": {"a": 10.132, "b": 10.128, "c": 19.622, "beta": 97.41}, "sites": [["Na", "4c", 0.0556, 0, 0.3179], ["Na", "4c", 0.1015, 0.6263, 0.8188], ["Na", "4c", 0.1472, 0.3743, 0.1821], ["Na", "4c", 0.1916, 0.2511, 0.6812], ["Si", "2a", 0, 0.2715, 0], ["Si", "2a", 0, 0.7747, 0], ["Si", "2b", 0, 0.4001, 0.5], ["Si", "2b", 0, 0.8968, 0.5], ["Si", "4c", 0.0299, 0.6496, 0.634], ["Si", "4c", 0.037, 0.0245, 0.1339], ["Si", "4c", 0.2153, 0.2767, 0.8664], ["Si", "4c", 0.2181, 0.402, 0.3665], ["Si", "4c", 0.2473, 0.023, 0.9959], ["Si", "4c", 0.2493, 0.6484, 0.5041], ["P", "4c", 0.062, 0.1616, 0.8003], ["P", "4c", 0.089, 0.5371, 0.2985], ["P", "4c", 0.0978, 0.2677, 0.4268], ["P", "4c", 0.1026, 0.4068, 0.932], ["P", "4c", 0.1125, 0.8887, 0.9256], ["P", "4c", 0.1166, 0.779, 0.4309], ["P", "4c", 0.1342, 0.6422, 0.0733], ["P", "4c", 0.1365, 0.0321, 0.568], ["P", "4c", 0.1497, 0.5139, 0.5744], ["P", "4c", 0.1511, 0.1538, 0.069], ["P", "4c", 0.1619, 0.7868, 0.6997], ["P", "4c", 0.1895, 0.9119, 0.2015]], "relaxed_in": "r²SCAN", "before_relaxation": {"source": "a guess, made by putting other elements into another crystal's structure, and relaxing or resizing it with learned potentials", "space_group": "C2", "cell": {"a": 10.159, "b": 10.144, "c": 19.552, "beta": 97.38}, "sites": [["Na", "4c", 0.059, 0, 0.3187], ["Na", "4c", 0.0988, 0.6253, 0.8192], ["Na", "4c", 0.15, 0.3735, 0.1818], ["Na", "4c", 0.189, 0.25, 0.6805], ["Si", "2a", 0, 0.2711, 0], ["Si", "2a", 0, 0.7733, 0], ["Si", "2b", 0, 0.3992, 0.5], ["Si", "2b", 0, 0.8957, 0.5], ["Si", "4c", 0.028, 0.6496, 0.6342], ["Si", "4c", 0.0391, 0.0243, 0.1341], ["Si", "4c", 0.2135, 0.277, 0.8662], ["Si", "4c", 0.2199, 0.4024, 0.3663], ["Si", "4c", 0.247, 0.0217, 0.9949], ["Si", "4c", 0.2493, 0.6471, 0.5049], ["P", "4c", 0.0588, 0.1633, 0.8005], ["P", "4c", 0.0929, 0.5389, 0.2984], ["P", "4c", 0.0988, 0.2681, 0.4261], ["P", "4c", 0.1027, 0.4067, 0.9324], ["P", "4c", 0.1105, 0.8882, 0.9246], ["P", "4c", 0.1171, 0.7775, 0.4316], ["P", "4c", 0.1354, 0.6425, 0.0743], ["P", "4c", 0.1365, 0.0315, 0.5673], ["P", "4c", 0.1482, 0.5136, 0.5754], ["P", "4c", 0.1512, 0.1523, 0.0681], ["P", "4c", 0.158, 0.7889, 0.6995], ["P", "4c", 0.193, 0.9135, 0.2017]]}}, "values": {"formation_energy_eV_per_atom": -0.37, "energy_above_hull_meV_per_atom": 0, "cohesive_energy_eV_per_atom": 3.8, "band_gap_eV": 1.03, "gap_is_direct": false, "least_direct_gap_eV": 1.16, "density_g_per_cm3": 2.29, "volume_Å3_per_atom": 20.8, "magnetic_order": "none", "dimensions_of_bonding": 3, "is_polar": true, "nearest_neighbours_Å": {"Si–P": 2.22, "Na–P": 2.94}, "neighbours": {"Na1, Na2, Na3 and Na4": "7 P at 2.94 to 3.45 Å [more P from 4.12 Å]", "Si1, Si4, Si5, Si6, Si7 and Si8": "4 P at 2.22 to 2.26 Å [SiP₄ tetrahedron, angles 105 to 116°]", "Si2, Si3, Si9 and Si10": "4 P at 2.26 to 2.28 Å [SiP₄ tetrahedron, angles 102 to 119°]", "P1, P2, P11 and P12": "2 Si at 2.22 Å (106 to 109° apart) and 3 Na at 2.94 to 3.09 Å", "P3, P4, P5, P6, P7, P8, P9 and P10": "3 Si at 2.25 to 2.28 Å and 2 Na at 3.13 to 3.45 Å"}, "shortest_distances_of_other_pairs_Å": {"Si–Si": 3.55, "Na–Na": 3.57, "Na–Si": 3.6}, "lowest_mixture_of_other_formulas": [{"formula": "SiP", "space_group": "Cmc2_1", "share_of_atoms": 0.545, "formation_energy_eV_per_atom": -0.182, "structure_is_from": "the Materials Project"}, {"formula": "Na2SiP2", "space_group": "Ibam", "share_of_atoms": 0.303, "formation_energy_eV_per_atom": -0.525, "structure_is_by_analogy": true}, {"formula": "Na3P7", "space_group": "P2_12_12_1", "share_of_atoms": 0.151, "formation_energy_eV_per_atom": -0.406, "structure_is_by_analogy": true}], "energy_above_that_mixture_meV_per_atom": -50}, "notes_on_the_results": {"notes": ["Through its 7 P, each Na shares faces with 2 Na, edges with 5 Si, and corners with 4 Na and 8 Si. Through its 4 P, each Si shares edges with 2 to 3 Na, and corners with 4 Na and 6 to 8 Si (Si–P–Si 103 to 109°).", "The relaxed crystal is itself among the listed phases, one built by analogy with a form of KSi₂P₃.", "No moments survive from a start with parallel spins.", "The band gap is indirect, from a point near k = (0, 0.5, 0) to Γ. The least direct gap lies at Γ. Here k is in the reciprocal axes of the conventional cell.", "At its size, the gap in r²SCAN is typically 20 to 40% too narrow, by our tests, and can be under half the real one."]}, "run_times": {"relaxation_and_ground_state": ["The learned potential PET-MAD, first guess at the structure, which DFT may not use (48 atoms): 13 s on 4 vCPUs (AMD EPYC).", "r²SCAN single point, 2 runs (48 atoms): 20 s (15 k-points, spin-polarised) and 25 s (48 k-points) on 16 vCPUs (Intel Xeon).", "r²SCAN relaxation (48 atoms, 15 k-points, 6 steps): 21 s on 16 vCPUs (Intel Xeon).", "r²SCAN single point with band energies, 3 runs (48 atoms, 15 k-points): from 76 s (bands at 42 k-points) to 96 s (bands at 37 k-points) on 16 vCPUs (Intel Xeon), summing to 4.2 min.", "Together these used 86 vCPU-minutes."]}}